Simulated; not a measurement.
{"formula": "Zr2Pd9Sn", "space_group": "P4/mmm", "property": "Mössbauer parameters", "of": {"nucleus": "119Sn"}, "method": {"name": "r²SCAN", "program": "dft", "known_error": "In our tests its isomer shifts missed 27 measured ones by 0.12 mm/s on average, and its splittings were typically a quarter off, and too large for tin(II)."}, "notes": ["The parameters are for atoms at rest. Velocities are for the γ ray of 23.87 keV. The splitting has the sign of eQVzz, for the excited level's tabulated quadrupole moment Q of −132 mb (Stone, IAEA, INDC(NDS)-0833, 2021).", "The isomer shift is against CaSnO₃ or SnO₂, from the density at the nucleus by a straight line that is fitted to the measured shifts of 27 sites. How well it ranks similar crystals hasn't been tested.", "Spin–orbit coupling is left out, which can move the gradients at and beside Sn. In our tests it moved some heavy elements' by next to nothing, and Bi's in Bi₂Se₃ by over half."], "values": {"sites": {"Sn": {"isomer_shift_mm_per_s": 1.72, "quadrupole_splitting_mm_per_s": -0.12, "Vzz_1e21_V_per_m2": 1.4, "asymmetry": 0, "Vzz_axis": "along c"}}}, "structure": {"cell": {"a": 3.999, "c": 11.999}, "sites": [["Zr", "2g", 0, 0, 0.3329], ["Pd", "1c", 0.5, 0.5, 0], ["Pd", "2e", 0, 0.5, 0.5], ["Pd", "2h", 0.5, 0.5, 0.3339], ["Pd", "4i", 0, 0.5, 0.1695], ["Sn", "1a", 0, 0, 0]], "relaxed_in": "r²SCAN", "starting_structure": "a calculated one from the Alexandria database"}, "ground_state": {"method": "r²SCAN", "program": "dft", "energy_above_hull_meV_per_atom": 0, "magnetic_order": "none"}, "notes_on_the_results": {"notes": ["At Sn, a coarser mesh of k-points changes the quadrupole splitting by 0.03 mm/s.", "By Löwdin's projections, Sn's valence shell holds 1.44 s and 2.56 p electrons, of which the p orbital along the axis of Vzz holds 0.86 electrons, and the two across it 0.85 each on average. These counts move charge from anions to cations, so they compare only between sites with like neighbours, and to about 0.03 electron. In our tests an imbalance of under 0.2 electron followed the gradient poorly. In a few test crystals an s electron was worth about +3.6 mm/s of shift, and a p electron −0.4."]}, "run_times": {"this_property": ["r²SCAN single point with electric field gradients (12 atoms, 968 k-points): 12 s on 16 vCPUs (AMD EPYC).", "r²SCAN single point with electric field gradients (12 atoms, 486 k-points): 30 s on 4 vCPUs (AMD EPYC).", "r²SCAN single point (12 atoms, 486 k-points): 44 s on 4 vCPUs (AMD EPYC).", "Together these used 8.1 vCPU-minutes."]}}